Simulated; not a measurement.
{"series": "Ions by the loss of I from SiIₙ, in the gas", "what_changes": "the number of I ligands, n", "about": "These values are gathered from the members' own records, and the series may have further members that aren't given here. A pair of members is compared in the methods that have both. The methods disagree on it if two put it in opposite orders, each by more than any stated margin, and it's otherwise too close to tell if one is within that margin. Signs are counted likewise. A percentage is null where the mean size is within the margin. Agreement between methods doesn't show that they're right.", "quantities": [{"quantity": "the threshold at 0 K of dissociative attachment, with the electron on what is lost, in eV", "methods_and_checks": ["A threshold is the least energy that an electron has to bring for the parts at rest, with no barrier or resonance calculated, and a negative one means that the step gives out energy. Single points in PySCF, in a triple-zeta basis with diffuse functions (quadruple zeta for CCSD(T)), on ωB97X-D3(BJ) structures, with a shared spin–orbit shift and, unless the value is vertical, zero-point energy. A member may never have been made. Each ion has the lowest form that any start reached. Other isomers weren't searched for, and may lie lower. Thresholds of attachment aren't checked against measurements."], "members": [{"member": "e⁻ + SiI → Si + I⁻", "ωB97M-V": 0.06, "PBE0-D3(BJ)": 0.17, "r²SCAN-D4": 0.13, "B2GP-PLYP-D3(BJ)": 0.11, "CCSD(T)": 0.01}, {"member": "e⁻ + SiI2 → SiI + I⁻", "ωB97M-V": -0.11, "PBE0-D3(BJ)": -0.09, "r²SCAN-D4": -0.16, "B2GP-PLYP-D3(BJ)": -0.08, "CCSD(T)": -0.19}, {"member": "e⁻ + SiI3 → SiI2 + I⁻", "ωB97M-V": -1.54, "PBE0-D3(BJ)": -1.2, "r²SCAN-D4": -1.2, "B2GP-PLYP-D3(BJ)": -1.29, "CCSD(T)": -1.48}, {"member": "e⁻ + SiI4 → SiI3 + I⁻", "ωB97M-V": -0.15, "PBE0-D3(BJ)": -0.19, "r²SCAN-D4": -0.35, "B2GP-PLYP-D3(BJ)": -0.12, "CCSD(T)": -0.21}], "agreement": {"margin": 0.05, "all methods": {"on_each_member's_sign": {"agree": 3, "disagree": 0, "too_close_to_tell": 1}, "on_each_pair's_order": {"agree": 5, "disagree": 0, "too_close_to_tell": 1}}, "PBE0-D3(BJ) against ωB97M-V": {"on_each_member's_sign": {"agree": 4, "disagree": 0}, "on_each_pair's_order": {"agree": 5, "disagree": 0, "too_close_to_tell": 1}, "mean_difference": 0.108, "mean_absolute_difference_as_percent_of_the_mean_size": 27.4, "mean_absolute_difference_in_changes_between_members_as_percent_of_their_mean_size": 25.4}, "r²SCAN-D4 against ωB97M-V": {"on_each_member's_sign": {"agree": 4, "disagree": 0}, "on_each_pair's_order": {"agree": 5, "disagree": 0, "too_close_to_tell": 1}, "mean_difference": 0.04, "mean_absolute_difference_as_percent_of_the_mean_size": 35.5, "mean_absolute_difference_in_changes_between_members_as_percent_of_their_mean_size": 36.0}, "B2GP-PLYP-D3(BJ) against ωB97M-V": {"on_each_member's_sign": {"agree": 4, "disagree": 0}, "on_each_pair's_order": {"agree": 5, "disagree": 0, "too_close_to_tell": 1}, "mean_difference": 0.09, "mean_absolute_difference_as_percent_of_the_mean_size": 19.4, "mean_absolute_difference_in_changes_between_members_as_percent_of_their_mean_size": 14.0}, "CCSD(T) against ωB97M-V": {"on_each_member's_sign": {"agree": 3, "disagree": 0, "too_close_to_tell": 1}, "on_each_pair's_order": {"agree": 5, "disagree": 0, "too_close_to_tell": 1}, "mean_difference": -0.0325, "mean_absolute_difference_as_percent_of_the_mean_size": 13.4, "mean_absolute_difference_in_changes_between_members_as_percent_of_their_mean_size": 8.9}}}, {"quantity": "the threshold at 0 K of dissociative ionisation, in eV", "methods_and_checks": ["A threshold is the least energy that an electron has to bring for the parts at rest, with no barrier or resonance calculated, and a negative one means that the step gives out energy. Single points in PySCF, in a triple-zeta basis with diffuse functions (quadruple zeta for CCSD(T)), on ωB97X-D3(BJ) structures, with a shared spin–orbit shift and, unless the value is vertical, zero-point energy. A member may never have been made. Each ion has the lowest form that any start reached. Other isomers weren't searched for, and may lie lower. The check that follows covers only the members that are marked as within it. On 16 measured thresholds of dissociative ionisation (of halomethanes, three hydrides and three carbonyls), ωB97M-V is off by a mean of 0.25 eV (2.1%), which passes the limit of 3% that was set beforehand, as do its trends."], "members": [{"member": "e⁻ + SiI → Si⁺ + I + 2 e⁻", "ωB97M-V": 10.88, "PBE0-D3(BJ)": 11.33, "r²SCAN-D4": 11.43, "B2GP-PLYP-D3(BJ)": 11.02, "CCSD(T)": 11.07}, {"member": "e⁻ + SiI2 → SiI⁺ + I + 2 e⁻", "ωB97M-V": 9.9, "PBE0-D3(BJ)": 10.21, "r²SCAN-D4": 10.2, "B2GP-PLYP-D3(BJ)": 9.99, "CCSD(T)": 9.93}, {"member": "e⁻ + SiI3 → SiI2⁺ + I + 2 e⁻", "ωB97M-V": 10.14, "PBE0-D3(BJ)": 10.34, "r²SCAN-D4": 10.27, "B2GP-PLYP-D3(BJ)": 10.21, "CCSD(T)": 10.14}, {"member": "e⁻ + SiI4 → SiI3⁺ + I + 2 e⁻", "ωB97M-V": 10.0, "PBE0-D3(BJ)": 10.07, "r²SCAN-D4": 9.96, "B2GP-PLYP-D3(BJ)": 9.96, "CCSD(T)": 9.93}], "agreement": {"margin": 0.05, "all methods": {"on_each_member's_sign": {"agree": 4, "disagree": 0}, "on_each_pair's_order": {"agree": 5, "disagree": 1}}, "PBE0-D3(BJ) against ωB97M-V": {"on_each_member's_sign": {"agree": 4, "disagree": 0}, "on_each_pair's_order": {"agree": 5, "disagree": 1}, "mean_difference": 0.257, "mean_absolute_difference_as_percent_of_the_mean_size": 2.5, "mean_absolute_difference_in_changes_between_members_as_percent_of_their_mean_size": 40.6}, "r²SCAN-D4 against ωB97M-V": {"on_each_member's_sign": {"agree": 4, "disagree": 0}, "on_each_pair's_order": {"agree": 5, "disagree": 1}, "mean_difference": 0.235, "mean_absolute_difference_as_percent_of_the_mean_size": 2.5, "mean_absolute_difference_in_changes_between_members_as_percent_of_their_mean_size": 63.0}, "B2GP-PLYP-D3(BJ) against ωB97M-V": {"on_each_member's_sign": {"agree": 4, "disagree": 0}, "on_each_pair's_order": {"agree": 5, "disagree": 0, "too_close_to_tell": 1}, "mean_difference": 0.065, "mean_absolute_difference_as_percent_of_the_mean_size": 0.8, "mean_absolute_difference_in_changes_between_members_as_percent_of_their_mean_size": 18.2}, "CCSD(T) against ωB97M-V": {"on_each_member's_sign": {"agree": 4, "disagree": 0}, "on_each_pair's_order": {"agree": 5, "disagree": 0, "too_close_to_tell": 1}, "mean_difference": 0.0375, "mean_absolute_difference_as_percent_of_the_mean_size": 0.7, "mean_absolute_difference_in_changes_between_members_as_percent_of_their_mean_size": 26.3}}}, {"quantity": "the threshold at 0 K of dissociative attachment, with the electron on what remains, in eV", "methods_and_checks": ["A threshold is the least energy that an electron has to bring for the parts at rest, with no barrier or resonance calculated, and a negative one means that the step gives out energy. Single points in PySCF, in a triple-zeta basis with diffuse functions (quadruple zeta for CCSD(T)), on ωB97X-D3(BJ) structures, with a shared spin–orbit shift and, unless the value is vertical, zero-point energy. A member may never have been made. Each ion has the lowest form that any start reached. Other isomers weren't searched for, and may lie lower. Thresholds of attachment aren't checked against measurements."], "members": [{"member": "e⁻ + SiI → Si⁻ + I", "ωB97M-V": 1.71, "PBE0-D3(BJ)": 1.69, "r²SCAN-D4": 1.61, "B2GP-PLYP-D3(BJ)": 1.77, "CCSD(T)": 1.55}, {"member": "e⁻ + SiI2 → SiI⁻ + I", "ωB97M-V": 1.4, "PBE0-D3(BJ)": 1.31, "r²SCAN-D4": 1.22, "B2GP-PLYP-D3(BJ)": 1.4, "CCSD(T)": 1.23}, {"member": "e⁻ + SiI3 → SiI2⁻ + I", "ωB97M-V": -0.33, "PBE0-D3(BJ)": -0.09, "r²SCAN-D4": -0.1, "B2GP-PLYP-D3(BJ)": -0.11, "CCSD(T)": -0.32}, {"member": "e⁻ + SiI4 → SiI3⁻ + I", "ωB97M-V": -0.57, "PBE0-D3(BJ)": -0.35, "r²SCAN-D4": -0.39, "B2GP-PLYP-D3(BJ)": -0.37, "CCSD(T)": -0.52}], "agreement": {"margin": 0.05, "all methods": {"on_each_member's_sign": {"agree": 4, "disagree": 0}, "on_each_pair's_order": {"agree": 6, "disagree": 0}}, "PBE0-D3(BJ) against ωB97M-V": {"on_each_member's_sign": {"agree": 4, "disagree": 0}, "on_each_pair's_order": {"agree": 6, "disagree": 0}, "mean_difference": 0.0875, "mean_absolute_difference_as_percent_of_the_mean_size": 14.2, "mean_absolute_difference_in_changes_between_members_as_percent_of_their_mean_size": 14.4}, "r²SCAN-D4 against ωB97M-V": {"on_each_member's_sign": {"agree": 4, "disagree": 0}, "on_each_pair's_order": {"agree": 6, "disagree": 0}, "mean_difference": 0.0325, "mean_absolute_difference_as_percent_of_the_mean_size": 17.2, "mean_absolute_difference_in_changes_between_members_as_percent_of_their_mean_size": 17.6}, "B2GP-PLYP-D3(BJ) against ωB97M-V": {"on_each_member's_sign": {"agree": 4, "disagree": 0}, "on_each_pair's_order": {"agree": 6, "disagree": 0}, "mean_difference": 0.12, "mean_absolute_difference_as_percent_of_the_mean_size": 12.0, "mean_absolute_difference_in_changes_between_members_as_percent_of_their_mean_size": 9.3}, "CCSD(T) against ωB97M-V": {"on_each_member's_sign": {"agree": 4, "disagree": 0}, "on_each_pair's_order": {"agree": 6, "disagree": 0}, "mean_difference": -0.0675, "mean_absolute_difference_as_percent_of_the_mean_size": 9.7, "mean_absolute_difference_in_changes_between_members_as_percent_of_their_mean_size": 9.7}}}]}